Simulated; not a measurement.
{"formula": "AgZnAsO4", "space_group": "I-4", "property": "point defect", "of": {"defect": "interstitial H"}, "method": {"name": "HSE06 supercell at one k-point, with the atoms held where r²SCAN left them after a search in PBEsol, and corrected for its size", "program": "VASP 6.6.1, with our DFT code for the band gap and the permittivities, and pydefect 0.10.1 for the correction", "known_error": "Hydrogen's levels were 0.09 eV from measured ones on average in eight semiconductors."}, "notes": ["Charges from +1 to −1 were calculated, in a supercell of 56 atoms whose images lie 10.1 Å apart. There, at one mean-value k-point, away from Γ, VASP relaxed eleven defect structures with PBEsol, and then, with r²SCAN, the best at each charge that the defect held. A relaxation stops, often at its first step in the second functional, once it is predicted to gain under 4 meV more in the first or 8 meV in the second, and that gain is counted. One that runs out of steps may have up to 50 meV left. The size correction (after Kumagai and Oba) uses a static permittivity of 7.1 to 8.9 by axis.", "Only its likeliest places were calculated, so a lower one may have been missed. Only the nearest neighbours are listed, so longer bonds may be left out.", "The remaining notes are on the crystal's structure and ground state.", "r²SCAN puts Cu's and Ag's filled d levels too high, so such a compound's gap is typically 0.8 to 1.5 eV too narrow, and can close."], "caution": "Some of these results are doubtful; see the notes after them.", "values": {"host_band_gap_eV": 2.8, "stable_charges": [1, 0], "further_charges_may_be_stable": true, "transition_levels": [{"charges": "+1/0", "above_valence_band_eV": null, "below_conduction_band_eV": null}]}, "structure": {"cell": {"a": 5.048, "c": 8.002}, "sites": [["Ag", "2a", 0, 0, 0], ["Zn", "2c", 0, 0.5, 0.25], ["As", "2b", 0, 0, 0.5], ["O", "8g", 0.1661, 0.2216, 0.3805]], "relaxed_in": "r²SCAN", "starting_structure": "a calculated one from the Alexandria database"}, "ground_state": {"method": "r²SCAN", "program": "our DFT code", "energy_above_hull_meV_per_atom": 19, "magnetic_order": "none"}, "notes_on_the_results": {"notes": ["VASP then ran HSE06 on two of the defect's structures and on the perfect cell, with the atoms held. Those are the states that were stable in r²SCAN or might become so, and the hybrid hasn't tested any other charge. The valence-band top is the perfect cell's highest level, moved by r²SCAN's step from its k-point to the true top, and the gap of 2.8 eV is HSE06's by our DFT code.", "As the Fermi level rises through the gap, the defect's charge goes from +1 to 0. (+1/0) isn't settled: at a charge of 0, the search for a trapped electron found only one that has at most a quarter of its orbital on any one atom, and whose depth this method can't give. It isn't known whether the defect can turn negative.", "Counting from the valence-band top, the study from r²SCAN's energies, in the same gap, has (+1/−1) unsettled at 2.72 eV.", "At a charge of +1, it has 1 O at 1.00 Å.", "At a charge of +1 at least one starting structure didn't settle, or rearranged the whole cell, and is left out.", "HSE06 often makes so wide a gap too narrow, by a few tenths of an eV or, in the widest, by over 2 eV, so levels may lie further from one edge or both than is given, and one just inside the true gap may be missed."]}, "run_times": {"this_property": ["Our DFT code, r²SCAN single point (7 atoms, 5×5×5 k-mesh): 6 s on 4 vCPUs (Intel Xeon).", "Our DFT code, HSE06 single point with band energies (7 atoms, 6×6×6 k-mesh, bands at 1 k-point): 33 s on 16 vCPUs (Intel Xeon).", "Our DFT code, r²SCAN single point with band energies (7 atoms, 6×6×6 k-mesh, bands at 4 k-points): 8 s on 4 vCPUs (Intel Xeon).", "Our DFT code, r²SCAN DFPT Γ-point phonons, permittivity and Born charges with their ground state (7 atoms, 144 k-points, further k-points of its own for the field's response): 30 s on 16 vCPUs (AMD EPYC).", "pydefect, finite-size charge corrections, 16 runs: 1 to 3 s each on 4 vCPUs (AMD EPYC), summing to 40 s.", "Its runs, timed or not, include those on the perfect crystal, and the semilocal search for the defect's structures."]}}